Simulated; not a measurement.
{"material": "amorphous SiO₂/largely crystalline HfO₂ with an oxide layer of 75% Al and 25% Hg", "family": "dipole layers between amorphous silica and largely crystalline hafnia", "design": {"dopant": "Al", "codopant": "Hg", "share": 25}, "added_cations_1e14_per_cm2": {"Al": 5.44, "Hg": 1.81}, "method": "Learned potentials made this structure. NEP89 quenched the two films, and PET-MAD relaxed them, and then, with every mass set to 25 u, melted the middle of the stack at 5000 K, held it at 3200 K for 4.5 ps, cooled it to 1400 K in 9 ps and then to 100 K, and relaxed it. r²SCAN at 500 eV (PAW, Γ point, dipole correction) then relaxed it for up to 12 steps, towards 0.12 eV/Å. Atoms tagged 0 stayed where the potentials put them, and those tagged 2 moved as one body. The undoped stacks' and crystalline oxides' values were calculated beforehand in the DFT code, with the same PAW files. A threshold shift is the vacuum step of a blank, which is the same stack with a layer of HfO₂, less this stack's.", "check_against_measurements": "This method missed its check: for six elements, differences between mean shifts were 0.32 V off, where 0.25 was allowed and predicting no change gives 0.44. That supports a large change's direction, and not its size. The other quantities are unchecked. Measured with Al alone, in other stacks: +40 mV for each 10¹⁴/cm² (Suarez-Segovia et al., IEEE Electron Device Letters), and +0.12 V for 0.56 nm of its oxide (Zheng et al., IEEE Transactions on Electron Devices, 2022). No measured shift was compared for Hg.", "limits": "There is no silicon channel, gate metal or fixed charge, and the layer was put at the interface by hand. The potentials have no explicit long-range electrostatics. PET-MAD's energies favour large dipoles more than r²SCAN's do, so it probably exaggerates differences between layers. The slab's free faces can set its gap. The melt's height is fixed by an assumed volume for each oxide, which the added thickness mostly repeats.", "note": "This is one small glass. Its step scatters from glass to glass by 0.6 to 1.2 V, depending on the layer, so only the mean of many is a prediction. A state's shares are as the DFT code divides it among the atoms, and another division would give other shares.", "zero_of_the_shifts": "The blank only adds HfO₂ to HfO₂, which should shift nothing, yet its vacuum step lies 0.26 ± 0.05 V from that of the stack with no layer, for an unknown cause. So the zero of these shifts is unsure by about that much, and those from the blank were mostly more negative than the measured ones.", "threshold_shift_of_all_cells_V": {"mean": -0.363, "standard_error": 0.088, "cells": 101, "mean_from_the_stack_with_no_layer": -0.082}, "left_out_of_the_mean_because": "the gap was under 0.2 eV", "r2SCAN": {"vacuum_step_hafnia_less_silica_eV": 0.48, "slab_gap_eV": 0.055, "highest_filled_state_shares": {"O": 0.94, "Si": 0.0, "Hf": 0.04, "Al": 0.01, "Hg": 0.0}, "lowest_empty_state_shares": {"O": 0.46, "Si": 0.02, "Hf": 0.01, "Al": 0.01, "Hg": 0.51}, "threshold_shift_V": -1.709, "largest_force_left_eV_per_angstrom": 1.364, "dopants": {"Al": {"effective_coordination_number": 4.24, "oxygen_bond_angstrom": 1.794, "share_of_its_oxygens_on_Si": 0.3, "share_of_its_oxygens_on_Hf": 0.7}, "Hg": {"effective_coordination_number": 3.52, "oxygen_bond_angstrom": 2.363, "share_of_its_oxygens_on_Si": 0.5, "share_of_its_oxygens_on_Hf": 0.67}}, "Si_O_Si_bridges": 44, "oxygens_on_one_Si": 8, "O_O_bonds": 0}, "structure_from_the_learned_potentials": {"cell_angstrom": [10.5, 10.5, 29.0], "elements": "O Si O O Si Si O O O O O Si O Si O Si O O Si O O O O Si Si O Si O Si O Si O O O Si Si O O Si O O O Si O Si O Si Si Si O O O Si Si O O O Si O O O O O O O Si O O O O O O O O O Hf Hf O O O O O O O O Hf O O O O O O O Hf O O O O O O Hf Hf O O O O Hf O Hf Hf O O O Hf Hf O O O O Hf O O O Hf O Hf O O O Hf Hf Hf O Hf O Hf O Hf Hf Hf Hf O O Hf Al O O Hg Al O Al Al Al Al O O O O O O O Hg O", "tags": "1000001100100110001011011011110010101011100100010011000011100010000010102122111222221221122212122111122111111221111212211121222222222211112211111111111111111111111", "positions_angstrom": [[8.906, 9.405, 9.831], [5.124, 1.172, 6.427], [5.323, 3.706, 8.765], [8.865, 1.651, 6.13], [7.66, 2.62, 6.649], [10.136, 1.412, 7.1], [7.698, 1.641, 12.54], [6.771, 9.793, 11.655], [8.237, 4.099, 6.397], [4.528, 6.225, 8.771], [10.148, 9.04, 11.993], [8.641, 9.618, 8.257], [7.549, 8.554, 5.406], [3.565, 0.911, 12.288], [2.88, 2.389, 12.152], [0.167, 6.698, 8.791], [8.772, 8.165, 7.555], [3.753, 8.69, 9.232], [2.742, 9.91, 9.611], [9.89, 0.076, 7.979], [9.083, 3.3, 10.401], [5.121, 1.159, 12.629], [0.75, 8.021, 7.995], [9.754, 7.452, 11.778], [3.81, 9.726, 14.792], [2.434, 0.303, 8.291], [6.706, 8.17, 11.47], [8.138, 7.412, 11.705], [2.276, 3.596, 11.218], [3.357, 4.353, 10.238], [5.025, 7.752, 8.816], [9.002, 6.321, 5.587], [6.248, 1.654, 10.407], [10.246, 2.674, 8.129], [10.284, 9.909, 10.62], [6.013, 2.256, 8.962], [3.062, 10.355, 13.433], [3.163, 4.462, 7.368], [10.295, 2.487, 9.768], [0.57, 4.564, 14.777], [3.655, 0.395, 15.962], [3.552, 1.296, 6.047], [1.809, 5.321, 7.066], [3.331, 8.259, 15.259], [9.44, 5.14, 6.615], [1.423, 5.681, 8.619], [2.34, 0.419, 6.681], [0.203, 4.918, 13.276], [8.935, 7.883, 5.947], [7.305, 10.165, 7.533], [3.436, 0.237, 10.807], [2.485, 2.909, 15.593], [4.047, 4.688, 8.76], [1.264, 8.144, 6.446], [5.156, 1.198, 8.065], [0.493, 4.634, 6.345], [6.188, 7.928, 9.93], [6.48, 0.871, 11.829], [10.171, 1.03, 10.587], [9.471, 5.82, 8.093], [0.996, 1.225, 6.276], [10.416, 8.448, 5.542], [10.348, 6.504, 12.936], [2.024, 6.709, 6.199], [6.22, 2.295, 5.937], [6.49, 9.203, 6.484], [7.465, 2.416, 8.253], [5.609, 8.139, 7.34], [10.346, 6.98, 10.327], [2.268, 9.375, 6.159], [1.275, 2.95, 10.135], [5.518, 10.246, 5.75], [4.361, 5.216, 23.544], [7.348, 5.16, 15.584], [6.845, 10.465, 21.777], [8.32, 3.466, 23.164], [9.715, 7.068, 19.473], [5.468, 8.674, 20.012], [9.313, 1.344, 18.137], [1.595, 3.462, 21.778], [4.363, 8.714, 23.541], [6.842, 3.466, 21.781], [9.567, 3.474, 21.576], [4.363, 1.715, 23.541], [4.599, 5.565, 14.997], [5.73, 5.216, 22.071], [4.32, 10.467, 21.584], [5.704, 2.537, 15.398], [5.344, 1.65, 19.909], [1.595, 6.962, 21.78], [1.921, 1.71, 23.591], [9.615, 1.717, 23.53], [0.441, 1.748, 19.961], [0.482, 5.213, 22.063], [10.149, 9.685, 17.026], [7.175, 8.716, 23.592], [1.92, 5.21, 23.593], [7.769, 7.582, 16.562], [2.308, 0.364, 18.413], [3.136, 5.158, 19.385], [1.487, 5.286, 18.149], [0.485, 8.711, 22.061], [4.316, 6.968, 21.586], [0.349, 6.836, 17.895], [9.341, 4.088, 12.984], [7.927, 10.475, 16.044], [4.181, 3.868, 15.998], [5.636, 5.264, 19.962], [4.383, 6.956, 19.461], [0.485, 1.712, 22.06], [7.176, 1.714, 23.591], [6.866, 1.843, 17.518], [7.883, 6.659, 19.132], [7.27, 0.701, 19.079], [4.632, 3.588, 19.29], [1.921, 8.713, 23.592], [5.434, 9.74, 14.698], [6.844, 6.965, 21.782], [1.598, 10.463, 21.775], [6.976, 6.049, 17.526], [8.262, 4.216, 17.962], [8.263, 9.473, 18.796], [9.614, 5.218, 23.537], [9.539, 3.135, 19.335], [9.615, 8.714, 23.532], [8.321, 6.964, 23.165], [4.315, 3.471, 21.586], [9.568, 6.966, 21.576], [7.173, 5.215, 23.594], [3.066, 3.461, 23.17], [8.321, 10.464, 23.162], [5.732, 1.715, 22.07], [9.571, 10.466, 21.576], [3.067, 10.461, 23.168], [0.268, 8.79, 19.946], [7.564, 3.319, 16.315], [8.045, 2.106, 20.13], [4.056, 10.105, 19.384], [3.067, 6.961, 23.17], [5.733, 8.716, 22.069], [0.327, 10.473, 18.835], [2.831, 5.561, 16.715], [3.568, 2.69, 17.808], [5.885, 0.584, 16.13], [3.903, 6.808, 16.058], [5.062, 6.972, 17.498], [5.429, 10.299, 17.945], [6.62, 6.404, 14.088], [0.627, 3.133, 15.84], [1.267, 9.489, 10.126], [8.458, 9.069, 17.059], [2.519, 1.46, 16.87], [9.574, 0.857, 16.4], [8.667, 2.919, 12.01], [9.247, 2.487, 15.609], [0.502, 3.678, 17.59], [0.812, 1.341, 16.307], [3.064, 8.386, 19.192], [5.742, 7.444, 12.541], [5.559, 4.289, 17.539], [1.431, 4.563, 12.206], [3.078, 7.214, 12.173], [0.097, 5.16, 19.897]]}, "structure_after_r2SCAN": {"cell_angstrom": [10.5, 10.5, 29.0], "elements": "O Si O O Si Si O O O O O Si O Si O Si O O Si O O O O Si Si O Si O Si O Si O O O Si Si O O Si O O O Si O Si O Si Si Si O O O Si Si O O O Si O O O O O O O Si O O O O O O O O O Hf Hf O O O O O O O O Hf O O O O O O O Hf O O O O O O Hf Hf O O O O Hf O Hf Hf O O O Hf Hf O O O O Hf O O O Hf O Hf O O O Hf Hf Hf O Hf O Hf O Hf Hf Hf Hf O O Hf Al O O Hg Al O Al Al Al Al O O O O O O O Hg O", "tags": "1000001100100110001011011011110010101011100100010011000011100010000010102122111222221221122212122111122111111221111212211121222222222211112211111111111111111111111", "positions_angstrom": [[8.896, 9.494, 9.842], [5.124, 1.172, 6.427], [5.323, 3.706, 8.765], [8.865, 1.651, 6.13], [7.66, 2.62, 6.649], [10.136, 1.412, 7.1], [7.644, 1.784, 12.592], [6.728, 9.958, 11.65], [8.237, 4.099, 6.397], [4.528, 6.225, 8.771], [10.109, 9.148, 11.962], [8.641, 9.618, 8.257], [7.549, 8.554, 5.406], [3.505, 1.056, 12.207], [2.738, 2.489, 12.041], [0.167, 6.698, 8.791], [8.772, 8.165, 7.555], [3.753, 8.69, 9.232], [2.759, 9.925, 9.609], [9.89, 0.076, 7.979], [8.863, 3.193, 10.365], [5.042, 1.367, 12.615], [0.75, 8.021, 7.995], [9.631, 7.594, 11.73], [3.655, 10.072, 14.784], [2.434, 0.303, 8.291], [6.608, 8.351, 11.455], [8.008, 7.578, 11.784], [2.214, 3.785, 11.224], [3.335, 4.398, 10.218], [5.025, 7.752, 8.816], [9.002, 6.321, 5.587], [6.214, 1.729, 10.424], [10.246, 2.674, 8.129], [10.317, 9.989, 10.584], [6.013, 2.256, 8.962], [2.972, 10.551, 13.352], [3.163, 4.462, 7.368], [10.212, 2.587, 9.776], [0.501, 4.975, 14.771], [3.46, 0.816, 15.839], [3.552, 1.296, 6.047], [1.809, 5.321, 7.066], [3.115, 8.6, 15.181], [9.44, 5.14, 6.615], [1.423, 5.681, 8.619], [2.34, 0.419, 6.681], [0.286, 5.14, 13.24], [8.935, 7.883, 5.947], [7.305, 10.165, 7.533], [3.459, 0.328, 10.75], [2.331, 3.294, 15.515], [4.047, 4.688, 8.76], [1.264, 8.144, 6.446], [5.156, 1.198, 8.065], [0.493, 4.634, 6.345], [6.189, 7.994, 9.916], [6.424, 1.024, 11.868], [10.334, 1.11, 10.531], [9.471, 5.82, 8.093], [0.996, 1.225, 6.276], [10.416, 8.448, 5.542], [10.283, 6.639, 12.84], [2.024, 6.709, 6.199], [6.22, 2.295, 5.937], [6.49, 9.203, 6.484], [7.465, 2.416, 8.253], [5.609, 8.139, 7.34], [10.209, 7.051, 10.286], [2.268, 9.375, 6.159], [0.988, 3.392, 10.285], [5.518, 10.246, 5.75], [4.275, 5.884, 23.455], [7.039, 5.705, 15.629], [6.76, 11.133, 21.688], [8.234, 4.134, 23.074], [9.763, 7.688, 19.398], [5.347, 9.322, 19.912], [9.105, 1.897, 18.099], [1.51, 4.13, 21.689], [4.277, 9.382, 23.452], [6.757, 4.134, 21.692], [9.482, 4.142, 21.487], [4.278, 2.383, 23.452], [4.468, 6.102, 14.873], [5.645, 5.884, 21.982], [4.235, 11.135, 21.495], [5.5, 3.027, 15.293], [5.212, 2.296, 19.804], [1.51, 7.63, 21.691], [1.835, 2.378, 23.502], [9.53, 2.385, 23.441], [0.339, 2.409, 19.851], [0.396, 5.881, 21.974], [9.907, 10.196, 17.029], [7.089, 9.384, 23.503], [1.834, 5.878, 23.504], [7.625, 8.061, 16.564], [2.199, 0.943, 18.361], [3.044, 5.79, 19.342], [1.378, 5.769, 18.139], [0.399, 9.379, 21.971], [4.231, 7.636, 21.496], [0.42, 7.396, 17.822], [9.715, 4.044, 12.772], [7.728, 10.942, 15.92], [3.98, 4.288, 16.015], [5.62, 5.912, 19.748], [4.261, 7.628, 19.415], [0.4, 2.38, 21.971], [7.09, 2.382, 23.502], [6.707, 2.351, 17.385], [7.958, 7.288, 18.945], [7.098, 1.331, 19.062], [4.473, 4.217, 19.274], [1.835, 9.381, 23.502], [5.286, 10.028, 14.752], [6.759, 7.633, 21.692], [1.512, 11.131, 21.686], [6.82, 6.411, 17.64], [8.044, 4.708, 17.918], [7.89, 10.067, 18.731], [9.528, 5.886, 23.448], [9.374, 3.737, 19.314], [9.53, 9.382, 23.443], [8.236, 7.632, 23.075], [4.23, 4.139, 21.497], [9.482, 7.634, 21.486], [7.088, 5.883, 23.505], [2.98, 4.129, 23.081], [8.236, 11.132, 23.072], [5.647, 2.383, 21.98], [9.486, 11.134, 21.486], [2.982, 11.129, 23.078], [0.164, 9.465, 19.827], [7.404, 3.86, 16.195], [7.922, 2.704, 20.121], [3.917, 10.734, 19.362], [2.982, 7.629, 23.081], [5.648, 9.384, 21.98], [0.212, 11.152, 18.765], [2.721, 5.945, 16.622], [3.375, 3.253, 17.758], [5.723, 1.103, 16.085], [3.73, 7.258, 16.11], [4.933, 7.488, 17.416], [5.189, 10.906, 17.847], [6.567, 7.825, 14.608], [0.45, 3.582, 15.871], [1.293, 9.478, 10.136], [8.232, 9.62, 17.086], [2.377, 1.909, 16.81], [9.348, 1.354, 16.384], [8.676, 2.989, 12.038], [9.105, 2.981, 15.538], [0.314, 4.224, 17.541], [0.632, 1.806, 16.384], [2.939, 8.999, 19.099], [5.518, 7.805, 12.525], [5.372, 4.768, 17.482], [1.72, 4.929, 12.311], [3.547, 6.665, 12.845], [0.028, 5.77, 19.811]]}, "run_times": ["melt and quench of 2 cells with the learned potential PET-MAD, 64 runs (163 atoms): 2,232 to 5,127 s each on 4 vCPUs (AMD EPYC, Intel Xeon).", "r²SCAN relaxation, 123 runs (163 atoms): 96 to 1,731 s each on 16 vCPUs (AMD EPYC, Intel Xeon).", "HSE06 single point, 3 runs (163 atoms): 412 to 767 s each on 16 vCPUs (AMD EPYC, Intel Xeon)."]}